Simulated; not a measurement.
{"formula": "K2CN2", "space_group": "C2/m", "property": "infrared spectrum", "method": {"name": "r²SCAN, from the harmonic vibrations at Γ and the Born charges", "program": "dft", "known_error": "In our tests of r²SCAN on 200 measured infrared and Raman lines of 41 crystals, half of the frequencies were within 1.6% and nine in ten within 7%, soft ones worst, but no intensity was compared with a measurement."}, "notes": ["By symmetry, the optical modes are 4Ag + 2Bg, seen in Raman spectra alone; and 2Au + 4Bu, seen in infrared spectra alone.", "Only a few kinds of bond are examined in naming a mode's motion, so it may also stretch others.", "The lines are at their harmonic, transverse frequencies. Stability away from Γ wasn't calculated. Intensities are areas, averaged over directions and for a mole of the formula as it's written. A relative one has the largest as 100, and is null where symmetry forbids the line. Brackets give the direction of the field that is absorbed. Only the main shares of the kinetic energy are given.", "The remaining notes are on the crystal's structure and ground state.", "The gap in r²SCAN is typically 20 to 30% too narrow, by our tests."], "caution": "The crystal's structure or ground state is in some doubt; see the notes after the results.", "values": {"infrared_active_lines": 6, "strongest_line_cm-1": 2013, "its_intensity_km_per_mol": 1957, "total_intensity_km_per_mol": 2587, "highest_polar_longitudinal_frequency_cm-1": 2098, "lines": [{"frequency_cm-1": 86, "symmetry": "Bg", "relative_intensity": null, "raman_active": true, "kinetic_energy": "K 80%, N 20%"}, {"frequency_cm-1": 112, "symmetry": "Ag", "relative_intensity": null, "raman_active": true, "kinetic_energy": "K 80%, N 20%"}, {"frequency_cm-1": 159, "symmetry": "Bu (⊥ b)", "relative_intensity": 11, "raman_active": false, "kinetic_energy": "N 47%, K 34%, C 20%", "motion": "shifts CN₂ groups"}, {"frequency_cm-1": 163, "symmetry": "Ag", "relative_intensity": null, "raman_active": true, "kinetic_energy": "K 92%"}, {"frequency_cm-1": 180, "symmetry": "Ag", "relative_intensity": null, "raman_active": true, "kinetic_energy": "N 72%, K 28%", "motion": "turns CN₂ groups"}, {"frequency_cm-1": 183, "symmetry": "Au (∥ b)", "relative_intensity": 9, "raman_active": false, "kinetic_energy": "N 46%, K 34%, C 20%", "motion": "shifts CN₂ groups"}, {"frequency_cm-1": 191, "symmetry": "Bu (⊥ b)", "relative_intensity": 11, "raman_active": false, "kinetic_energy": "N 53%, K 34%", "motion": "shifts CN₂ groups"}, {"frequency_cm-1": 203, "symmetry": "Bg", "relative_intensity": null, "raman_active": true, "kinetic_energy": "N 80%, K 20%", "motion": "turns CN₂ groups"}, {"frequency_cm-1": 662, "symmetry": "Au (∥ b)", "relative_intensity": 0, "raman_active": false, "kinetic_energy": "C 70%, N 30%", "motion": "bends CN₂ groups"}, {"frequency_cm-1": 689, "symmetry": "Bu (⊥ b)", "relative_intensity": 0, "raman_active": false, "kinetic_energy": "C 76%, N 23%", "motion": "bends CN₂ groups"}, {"frequency_cm-1": 1271, "symmetry": "Ag", "relative_intensity": null, "raman_active": true, "kinetic_energy": "N 100%", "motion": "stretches C–N symmetrically"}, {"frequency_cm-1": 2013, "symmetry": "Bu (⊥ b)", "relative_intensity": 100, "raman_active": false, "kinetic_energy": "C 70%, N 30%", "motion": "stretches C–N antisymmetrically"}]}, "structure": {"cell": {"a": 5.784, "b": 5.686, "c": 5.74, "beta": 108.41}, "sites": [["K", "4i", 0.3239, 0, 0.7127], ["C", "2a", 0, 0, 0], ["N", "4i", 0.1606, 0, 0.2021]], "relaxed_in": "r²SCAN", "starting_structure": "a calculated one from the Materials Project"}, "ground_state": {"method": "r²SCAN", "program": "dft", "energy_above_hull_meV_per_atom": 0, "magnetic_order": "none"}, "notes_on_the_results": {"notes": ["The Born charges, as means over directions and each element's atoms, are 1.16 for K, 0.93 for C and −1.62 for N. A line's dipole needn't follow from the mean Born charges, since their principal values run from −0.32 to 3.41 for C and from −2.88 to −0.96 for N.", "The remaining notes are on the crystal's structure and ground state.", "Learned potentials relaxed some other structures of this formula and put them higher, and DFT didn't calculate them, so one may still be lower."]}, "run_times": {"this_property": ["r²SCAN DFPT Γ-point phonons, permittivity and Born charges with their ground state (5 atoms, 96 k-points, further k-points of its own for the field's response): 9 s on 16 vCPUs (AMD EPYC)."]}}